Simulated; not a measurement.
{"formula": "Ba2Mg3In", "space_group": "R-3m", "property": "optical response and colour of a metal", "method": {"name": "r²SCAN", "program": "dft", "known_error": "In our tests on 21 metals, its reflectance near 633 nm missed the measured one by 4 percentage points in the median, but by 19 to 28 in copper, TiN and AuAl₂, and in an earlier test by 38 in VN."}, "notes": ["The spectrum is that of independent particles, without local fields or spin–orbit coupling. The free electrons' damping isn't calculated, but taken as 0.1 eV. The transitions between bands are smeared by 0.1 eV, and their lifetimes, which would smooth peaks and dips, are left out.", "A reflectance is a flat surface's at normal incidence, and the colour is that of its mirror reflection in daylight. They and ε are means over polarisations. The film is free-standing and has that mean ε, and the sunlight is AM1.5G. The sphere is far smaller than the wavelength, and a value for a range is a mean over photon energy. The dip is the lowest clear local minimum from 390 to 750 nm, and its place is only rough.", "The lowest plasmon is taken as the first energy at which ε₁ rises through zero with an ε₂ under 2, or under 5 if that zero is sharp. The strongest peak of energy loss can lie far higher. Over 8 eV ε₁ often grazes zero, so the plasmon can be many eV wide, and another zero could have counted. Its energy hasn't been tested against measurement."], "structure": {"cell": {"a": 6.482, "c": 16.189}, "sites": [["Ba", "6c", 0, 0, 0.3718], ["Mg", "9d", 0.5, 0, 0.5], ["In", "3a", 0, 0, 0]], "relaxed_in": "r²SCAN", "starting_structure": "a calculated one from the Alexandria database"}, "values": {"unscreened_plasma_energy_of_free_electrons_eV": 3.42, "least_unscreened_plasma_energy_over_polarisations_eV": 3.25, "polarisation_of_plasmon_and_onset": "along c", "lowest_plasmon_eV": 9.23, "interband_onset_eV": null, "reflectance_percent": {"450 nm": 48, "550 nm": 57, "633 nm": 60, "650 nm": 60}, "permittivity_at_633_nm": {"ε1": -6.7, "ε2": 14}, "dip_in_reflectance": {"wavelength_nm": 440, "reflectance_percent": 48}, "interband_ε2": {"0.5 eV": 81, "0.75 eV": 66, "1 eV": 32, "1.25 eV": 18, "1.5 eV": 15, "2 eV": 13, "3 eV": 9.2, "5 eV": 2.4}, "plasmonic_quality_−ε1/ε2_at_633_nm": 0.49, "colour_CIELAB": {"L*": 80, "a*": 1, "b*": 8, "C*": 8}, "sunlight_absorbed_by_an_opaque_piece_percent": 36, "daylight_through_a_10_nm_film_percent": 37, "width_of_hyperbolic_range_eV": 0.0, "absorption_of_a_small_sphere_in_water_um2_per_um3": {"400 to 700 nm": 26, "700 to 1350 nm": 6.2}, "mean_interband_ε2_from_800_to_2500_nm": 40}, "ground_state": {"method": "r²SCAN", "program": "dft", "energy_above_hull_meV_per_atom": 27, "magnetic_order": "none"}, "notes_on_the_results": {"notes": ["The free electrons' plasma energy is 3.42 eV (3.3 across c and 3.7 along c). The plasmon is given for light polarised along c, where the crystal conducts best. With the transitions between bands, the lowest plasmon lies at 9.23 eV, where that polarisation's ε₁ rises through zero and ε₂, with the free electrons' part, is 0.27.", "For light polarised along c, the ε₂ of the transitions between bands is already over 1 at 0.3 eV, the lowest energy that is looked at, so no onset is given. A clear window, in which it stays under 1 just above the plasmon, is looked for only where the plasmon lies under 5 eV.", "The absorption of a small sphere of it in water has no strong, clear peak between 0.5 and 5 eV, but rises to 219 μm² per μm³ by 5 eV. The sphere's plasmon needs ε₁ near −3.5 and a small ε₂."]}, "run_times": {"this_property": ["r²SCAN single point with independent-particle optics (6 atoms, 7×7×7 k-mesh, 98 bands, k·p interpolation between the k-points): 48 s on 4 vCPUs (AMD EPYC)."]}}